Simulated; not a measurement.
{"formula": "LaPt2Ge2", "space_group": "P2_1/c", "property": "relaxed structure and formation energy", "method": {"name": "r²SCAN", "program": "our DFT code", "known_error": "On alloys and other crystals with few anions or none in our tests, it missed measured formation enthalpies by 0.05 eV per atom and volumes by 1.5% on average. Its competing phases and elements may have used one too. Put on one zero, their energies agreed within 0.13 meV per atom in nine of ten, but about one magnetic run in fifty ended in another state."}, "notes": ["A learned potential took the relaxation's first steps, and DFT finished it. No distortion of lower symmetry was looked for, except any that an order of spins or orbitals brings, so the crystal may be unstable against one.", "The values with spin–orbit coupling rest on a further run, with no atom moved. All the others leave it out. In our tests on six compounds, our DFT code and VASP differed by 0.01 eV per atom on average in the coupling's effect on the formation energy.", "The hull is built from a list of measured and predicted phases of these elements, in the same method. Most of those were relaxed by a learned potential and then loosely by DFT, which in a few left the potential's cell as it was.", "In our tests the cohesive energies of 22 transition metals missed by 0.4 eV per atom on average, and a compound carries its elements' errors in proportion.", "The states at the Fermi level are averaged over about 0.1 eV.", "A label such as Pt1 counts that element's sites, in the structure's order.", "The formation energy is relative to double hcp La, fcc Pt and diamond Ge."], "values": {"formation_energy_eV_per_atom": -1.045, "energy_above_hull_meV_per_atom": 0, "cohesive_energy_eV_per_atom": 5.66, "band_gap_eV": 0.0, "states_at_fermi_level_per_eV_per_atom": 0.38, "unenhanced_sommerfeld_coefficient_mJ_per_K2_per_mol_of_atoms": 0.89, "density_g_per_cm3": 11.48, "volume_Å3_per_atom": 19.52, "magnetic_order": "none", "formation_energy_with_spin_orbit_eV_per_atom": -1.029, "band_gap_with_spin_orbit_eV": 0.0, "states_at_fermi_level_with_spin_orbit_per_eV_per_atom": 0.38, "dimensions_of_bonding": 3, "is_polar": false, "nearest_neighbours_Å": {"Pt–Ge": 2.49, "La–Pt": 3.19}, "neighbours": {"La": "9 Pt at 3.19 to 3.60 Å and 8 Ge at 3.20 to 3.61 Å [1 more Ge at 3.73 Å]", "Pt1": "5 Ge (1 at 2.52, 3 at 2.53 and 1 at 2.54 Å) and 4 La at 3.32 to 3.40 Å", "Pt2": "4 Ge at 2.49 to 2.61 Å, 3 Pt (2 at 2.96 and 1 at 2.99 Å) and 4 La at 3.19 to 3.56 Å", "Ge1": "4 Pt (1 at 2.52, 2 at 2.53 and 1 at 2.54 Å), 4 Ge (1 at 3.10, 2 at 3.14 and 1 at 3.21 Å) and 4 La (1 at 3.26, 1 at 3.27 and 2 at 3.28 Å)", "Ge2": "5 Pt at 2.49 to 2.61 Å, 4 La at 3.20 to 3.61 Å and 1 Ge at 3.54 Å [1 more La at 3.73 Å]"}, "lowest_mixture_of_other_formulas": [{"formula": "La3Pt4Ge6", "space_group": "P2_1/m", "share_of_atoms": 0.52, "formation_energy_eV_per_atom": -1.024, "structure_is_by_analogy": true}, {"formula": "LaPt3Ge2", "space_group": "C2/m", "share_of_atoms": 0.48, "formation_energy_eV_per_atom": -0.924, "structure_is_from": "Alexandria"}], "energy_above_that_mixture_meV_per_atom": -69}, "measured": ["The measured superconducting critical temperature is 0.41 K, by ac susceptibility, on a powder (Maeda et al., arXiv:1502.02456, 2015).", "Measured: band gap 0 eV (a metal, no gap)."], "structure": {"cell": {"a": 9.844, "b": 4.462, "c": 8.889, "beta": 90.95}, "sites": [["La", "4e", 0.2437, 0.2445, 0.1281], ["Pt", "4e", 0.1223, 0.7432, 0.3773], ["Pt", "4e", 0.4998, 0.6828, 0.1406], ["Ge", "4e", 0.0001, 0.7418, 0.1254], ["Ge", "4e", 0.3788, 0.6983, 0.3897]], "relaxed_in": "r²SCAN", "before_relaxation": {"source": "a calculated one from the Materials Project", "space_group": "P2_1/c", "cell": {"a": 9.85, "b": 4.458, "c": 8.886, "beta": 90.93}, "sites": [["La", "4e", 0.2434, 0.2454, 0.1283], ["Pt", "4e", 0.1231, 0.7428, 0.3773], ["Pt", "4e", 0.4999, 0.6817, 0.1408], ["Ge", "4e", 0.0005, 0.7419, 0.1254], ["Ge", "4e", 0.3792, 0.6967, 0.3901]]}}, "notes_on_the_results": {"notes": ["Another structure of this formula, one from the Materials Project in space group P4/nmm, lies 12 meV per atom above the crystal.", "The relaxed crystal is itself among the listed phases, one from the Materials Project, and the Materials Project or the COD lists a sample in its space group.", "No lower state came from starting with parallel or opposed spins."]}, "run_times": {"relaxation_and_ground_state": ["Our DFT code, r²SCAN single point (20 atoms, 24 k-points, spin-polarised): 29 s on 4 vCPUs (AMD EPYC).", "Our DFT code, r²SCAN single point, 11 runs: from 7 s (20 atoms, 84 k-points, light settings) to 50 s (40 atoms, 48 k-points, spin-polarised, light settings) on 16 vCPUs, summing to 4.2 min.", "Our DFT code, r²SCAN relaxation (20 atoms, 108 k-points, 5 steps): 24 s on 16 vCPUs (AMD EPYC).", "Our DFT code, r²SCAN single point with band energies (20 atoms, 120 k-points, bands at 192 k-points): 40 s on 16 vCPUs (AMD EPYC).", "Our DFT code, r²SCAN single point with density of states (20 atoms, 72 k-points, 576-point k-mesh for the density of states): 21 s on 16 vCPUs (Intel Xeon).", "Our DFT code, r²SCAN+SOC single point with density of states (20 atoms, 72 k-points, 576-point k-mesh for the density of states): 2.2 min on 16 vCPUs (AMD EPYC).", "Together these used 2.1 vCPU-hours."]}}